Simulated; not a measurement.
{"formula": "Nb3Ni5Sb5", "space_group": "C2", "property": "elastic stiffness", "method": {"name": "r²SCAN, from the stresses under strains of about 1% with the atoms relaxed, at 0 K", "program": "dft", "known_error": "In our tests of r²SCAN on semiconductors and insulators without moments, the bulk modulus was typically 6% from the measured one (167 crystals), and the shear modulus 4%, mostly too high (57)."}, "notes": ["The constants are the independent ones, in Voigt's notation, with x along a and y in the plane of a and b.", "The first three moduli are a polycrystal's, as Hill's means of Reuss's and Voigt's bounds, and they give the sound speeds and the Debye temperature. The hydrostatic bulk modulus is a single crystal's, in the limit of zero pressure. The minimum conductivity is Cahill's estimate of what vibrations alone would carry in the same solid fully disordered, at high temperature, and isn't the crystal's.", "An elastically stable crystal can still have unstable vibrations.", "The values leave out spin–orbit coupling."], "caution": "The crystal's structure or ground state is in some doubt; see the notes after the results.", "values": {"bulk_modulus_GPa": 123, "shear_modulus_GPa": 64.3, "young_modulus_GPa": 164, "poisson_ratio": 0.28, "elastically_stable": true, "elastic_constants_GPa": {"C11": 195, "C12": 83.4, "C13": 78.2, "C22": 216, "C23": 82.5, "C33": 212, "C44": 71.0, "C55": 58.5, "C66": 67.1, "C15": 8.5, "C25": 2.4, "C35": 0.6, "C46": -1.6}, "density_g_per_cm3": 7.71, "hydrostatic_bulk_modulus_GPa": 123, "bulk_modulus_bounds_GPa": [123, 123], "shear_modulus_bounds_GPa": [64.0, 64.5], "universal_anisotropy_index": 0.05, "bulk_over_shear_modulus": 1.92, "young_moduli_along_x_y_z_GPa": [150, 167, 167], "linear_compressibilities_along_x_y_z_per_TPa": [3.05, 2.45, 2.64], "longitudinal_sound_speed_km_per_s": 5.21, "transverse_sound_speed_km_per_s": 2.89, "mean_sound_speed_km_per_s": 3.22, "debye_temperature_K": 355, "minimum_lattice_thermal_conductivity_W_per_m_K": 0.84}, "structure": {"cell": {"a": 13.039, "b": 5.946, "c": 9.236, "beta": 134.72}, "sites": [["Nb", "2a", 0, 0, 0], ["Nb", "4c", 0.1007, 0.5076, 0.7979], ["Ni", "2b", 0, 0.2898, 0.5], ["Ni", "4c", 0.0833, 0.7581, 0.2804], ["Ni", "4c", 0.1939, 0.2419, 0.0853], ["Sb", "2a", 0, 0.4993, 0], ["Sb", "4c", 0.0975, 0.008, 0.7755], ["Sb", "4c", 0.2077, 0.5118, 0.5928]], "relaxed_in": "r²SCAN", "starting_structure": "a calculated one from the Open Quantum Materials Database"}, "ground_state": {"method": "r²SCAN", "program": "dft", "energy_above_hull_meV_per_atom": 0, "magnetic_order": "none"}, "notes_on_the_results": {"notes": ["The remaining notes are on the crystal's structure and ground state.", "Without spin–orbit coupling, a narrow gap in r²SCAN of a compound of Sb, Te, Hg or Tl can be too wide as well as too narrow."]}, "run_times": {"this_property": ["r²SCAN relaxation in a fixed cell for the elastic constants, 9 runs (13 atoms, 245 k-points): from 29 s to 99 s (both of those: 4 steps) on 16 vCPUs, summing to 8.9 min."]}}